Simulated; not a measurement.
{"formula": "GdAlO3", "space_group": "R-3c", "property": "dielectric response", "method": {"name": "r²SCAN finite displacements for the vibrations and the Born charges, by forces and Berry phases, and HSE06 perturbation theory for the electronic permittivity, at 0 K, in its magnetic order", "program": "dft", "known_error": "In our tests of this method on magnetic insulators in which HSE06 gave a value, most of them with a U, the electronic permittivity was typically 5% from the measured one (12 crystals, whose mean errors reached 10%), and the static one typically 7% (15, many measured at room temperature, whose mean errors reached 21%)."}, "notes": ["Perturbation theory here doesn't take r²SCAN with spin, so the electronic permittivity is HSE06's, on the same structure.", "The indices and the reflectance, at normal incidence, hold well below the gap and above the vibrations, and the polarisability is by Clausius and Mossotti's relation. A single permittivity is a mean over directions, and the single index and the reflectance follow from the mean electronic permittivity. The principal indices are listed lowest first, and the birefringence is their spread.", "Tensors have x along a and y in the plane of a and b, and a Born tensor is that of the atom at its site's listed position, with a row for each direction of the field.", "The listed frequencies are harmonic, at Γ and transverse, with each degenerate set given once. Stability away from Γ wasn't calculated.", "The remaining notes are on the crystal's structure and ground state.", "The gap in r²SCAN is typically 20 to 30% too narrow, by our tests.", "r²SCAN can choose the wrong magnetic order, or give one to a crystal that really has none."], "values": {"static_permittivity": 29.3, "electronic_permittivity": 4.0, "ionic_permittivity": 25.3, "refractive_index": 2.0, "principal_refractive_indices": [1.975, 2.011, 2.011], "birefringence": 0.036, "reflectance_below_the_gap": 0.111, "electronic_polarisability_Å3_per_formula_unit": 6.14, "static_permittivity_tensor": [[19.5, 0, 0], [0, 19.5, 0], [0, 0, 48.9]], "electronic_permittivity_tensor": [[4.04, 0, 0], [0, 4.04, 0], [0, 0, 3.9]], "born_charges_e": [{"site": "Gd", "mean": 4.13, "tensor": [[4.24, 0, 0], [0, 4.24, 0], [0, 0, 3.9]]}, {"site": "Al", "mean": 2.96, "tensor": [[3.02, 0.25, 0], [-0.25, 3.02, 0], [0, 0, 2.85]]}, {"site": "O", "mean": -2.36, "tensor": [[-2.48, 0, 0], [0, -2.36, -0.04], [0, -0.05, -2.25]]}], "infrared_active_frequencies_cm-1": [109, 189, 317, 428, 450, 500, 639, 690], "permittivity_that_each_adds": [13.8, 6.77, 0.1, 1.06, 3.14, 0.12, 0.17, 0.15], "other_optical_frequencies_cm-1": [39, 102, 185, 333, 462, 463, 496, 511, 535, 775], "highest_polar_longitudinal_frequency_cm-1": 776}, "measured": ["Measured on GdAlO3 (Pnma): static permittivity 19.5.", "Measured on GdAlO3 (orthorhombic, Pnma): static permittivity 19.5 (microwave frequencies).", "Measured on GdAlO3 (perovskite, Pnma): static permittivity 18 (ceramic, at microwave frequency)."], "structure": {"cell": {"a": 5.29, "c": 12.74}, "sites": [["Gd", "6a", 0, 0, 0.25], ["Al", "6b", 0, 0, 0], ["O", "18e", 0.4347, 0, 0.25]], "relaxed_in": "r²SCAN", "starting_structure": "a calculated one from the Open Quantum Materials Database"}, "ground_state": {"method": "r²SCAN", "program": "dft", "energy_above_hull_meV_per_atom": 10, "magnetic_order": "antiferromagnetic"}, "notes_on_the_results": {"notes": ["Of the 25.3 that the ions add to the mean permittivity, 13.8 comes from the vibration at 109 cm⁻¹ (kinetic energy 58% O, 31% Gd and 11% Al), 6.77 from that at 189 cm⁻¹ (60% O, 26% Gd and 14% Al) and 3.14 from that at 450 cm⁻¹ (56% Al and 44% O). The polar vibrations' mean frequency, weighted by what each adds and taken over inverse squares, is 136 cm⁻¹.", "The lowest optical vibration's kinetic energy is 70% O and 30% Gd, and the highest one's 100% O.", "The structure's symmetry forbids piezoelectricity.", "For comparison, the crystal was relaxed again and calculated wholly in PBEsol. Its volume there is 0.7% smaller. That gives a mean electronic permittivity of 4.69 and a static one of 34.0, with the lowest vibration at 18 cm⁻¹. That relaxation, and any run in PBEsol with phonons or Berry phases, count in this record's times, but not in its values.", "The remaining notes are on the crystal's structure and ground state.", "The crystal lies 10 meV per atom above another structure of this formula, a measured one (COD 2014561) in space group Pnma."]}, "run_times": {"this_property": ["r²SCAN finite-difference Γ-point phonons with their ground state (10 atoms, 108 k-points, spin-polarised): 1.7 min on 16 vCPUs (AMD EPYC).", "r²SCAN single point with Berry-phase polarisation, 6 runs (10 atoms, 5×5×5 k-mesh, spin-polarised): 35 to 81 s each on 4 vCPUs (AMD EPYC), summing to 6.8 min.", "HSE06 single point (10 atoms, 3×3×3 k-mesh, spin-polarised): 14 s on 16 vCPUs (AMD EPYC).", "HSE06 DFPT permittivity and Born charges with their ground state (10 atoms, 3×3×3 k-mesh, 4×4×4 k-mesh for the field's response in a reduced basis, 8×8×8 k-mesh for the sum of the electric susceptibility, 3×3×3 k-mesh for the exact exchange in that response, spin-polarised): 8.6 min on 16 vCPUs (AMD EPYC).", "PBEsol single point, 2 runs (10 atoms, spin-polarised): 8 s (108 k-points) and 11 s (7×7×7 k-mesh) on 4 vCPUs (AMD EPYC).", "PBEsol relaxation (10 atoms, 108 k-points, spin-polarised, 6 steps): 10 s on 4 vCPUs (AMD EPYC).", "PBEsol single point with band energies, 2 runs (10 atoms, 7×7×7 k-mesh, spin-polarised): 16 s (bands at 19 k-points) and 24 s (bands at 66 k-points) on 4 vCPUs (AMD EPYC).", "PBEsol DFPT Γ-point phonons, permittivity and Born charges with their ground state (10 atoms, 108 k-points, 144-point k-mesh for the field's response in a reduced basis, 480-point k-mesh for the sum of the electric susceptibility, spin-polarised): 2.2 min on 16 vCPUs (AMD EPYC).", "Together these used 3.9 vCPU-hours."]}}